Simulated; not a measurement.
{"formula": "K2LiMnAs2", "space_group": "Ibam", "property": "magnetic ground state among collinear orders", "method": {"name": "r²SCAN+rVV10", "program": "dft", "known_error": "On metals of V to Ni other than oxides and halides in our tests, it told rightly whether a magnet has a net moment or is an antiferromagnet in 82 of 96, made strong magnets' net moments 14% too large on average, and gave moments to 13 of 22 that have no magnetic order. Its competing phases and elements may have used any of our builds. Put on one zero, their energies agreed within 0.13 meV per atom in nine of ten, but about one magnetic run in fifty ended in another state."}, "notes": ["The moments are spins alone, and a site's is that within a sphere whose radius is about 0.4 of its atom's shortest bond.", "The polarisation is averaged over about 0.1 eV.", "r²SCAN+rVV10 can give a metal moments that are too large, or that the real one lacks, and can choose the wrong order."], "caution": "Some of these results are doubtful; see the notes after them.", "values": {"magnetic_order": "ferromagnetic", "kind_of_order_is_decided_in_this_method": true, "net_moment_μB_per_formula_unit": 4.0, "magnetisation_T": 0.31, "site_moments_μB": {"Mn": 3.87, "As": -0.1}, "spin_polarisation_at_fermi_level_percent": 100, "whole_band_gap_of_the_insulating_spin_eV": 1.51, "list_of_orders": [{"order": "parallel spins", "energy_meV_per_magnetic_atom": 0}, {"order": "spins opposed in none of the Mn–Mn pairs at 3.17 Å, none at 6.37 Å and half at 8.00 Å", "energy_meV_per_magnetic_atom": 6.7}, {"order": "spins opposed in none of the Mn–Mn pairs at 3.17 Å, none at 6.37 Å and all at 8.00 Å", "energy_meV_per_magnetic_atom": 13.4}, {"order": "spins opposed in half of the Mn–Mn pairs at 3.17 Å, all at 6.37 Å and half at 8.00 Å", "energy_meV_per_magnetic_atom": 49}, {"order": "spins opposed in all of the Mn–Mn pairs at 3.17 Å, none at 6.37 Å and all at 8.00 Å", "energy_meV_per_magnetic_atom": 122}]}, "structure": {"cell": {"a": 6.367, "b": 14.687, "c": 6.335}, "sites": [["K", "8j", 0.2304, 0.1738, 0], ["Li", "4a", 0, 0, 0.25], ["Mn", "4b", 0.5, 0, 0.25], ["As", "8j", 0.2289, 0.4109, 0]], "relaxed_in": "r²SCAN+rVV10", "starting_structure": "a calculated one from the Alexandria database"}, "ground_state": {"method": "r²SCAN+rVV10", "program": "dft", "energy_above_hull_meV_per_atom": 14}, "notes_on_the_results": {"notes": ["By their coarse meshes of k-points, the list's energies can be several meV off.", "This is the lowest state found from nine collinear starts. The list's distances and energies, per Mn, are from rougher runs with fewer k-points, on the structure relaxed from parallel spins. With the two compared states relaxed and with the full k-points, the best other state of short period (spins opposed in none of the pairs at 3.17 Å, none at 6.37 Å and all at 8.00 Å) lies 13.7 meV per Mn higher. An order that turns over less often, as with two layers up and two down, or unevenly, as with one spin in four, lies closer to parallel spins, at +6.5 meV per Mn with the full k-points, but isn't counted as the best other state. The list leaves out further states, from +79 up.", "It is a half-metal, with its gap in the minority spin."]}}